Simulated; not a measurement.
{"formula": "La8Au2Al", "space_group": "Imm2", "property": "Mössbauer parameters", "of": {"nucleus": "197Au"}, "method": {"name": "r²SCAN", "program": "dft", "known_error": "Those of linear gold(I) were 11 to 38% too small, and those of square-planar gold(III) up to 1.9 mm/s off, most of all where the measured one is near zero."}, "notes": ["Spin–orbit coupling is left out, which can move the gradients at and beside Au. In our tests it moved some heavy elements' by next to nothing, and Bi's in Bi₂Se₃ by over half.", "Where the asymmetry is near 1, the signs and Vzz's axis say little.", "The line was fitted to shifts from −1.47 to +2.45 mm/s, so one outside that range may be further off."], "values": {"sites": {"Au": {"isomer_shift_mm_per_s": null, "quadrupole_splitting_mm_per_s": {"from": -0.77, "to": -0.73}, "Vzz_1e21_V_per_m2": {"from": -6.54, "to": -6.23}, "asymmetry": 0.81, "Vzz_axis": "along a"}}}, "structure": {"cell": {"a": 5.367, "b": 18.519, "c": 6.983}, "sites": [["La", "2a", 0, 0, 0], ["La", "2b", 0, 0.5, 0.2428], ["La", "4d", 0, 0.1679, 0.6174], ["La", "4d", 0, 0.2157, 0.0649], ["La", "4d", 0, 0.4024, 0.7798], ["Au", "4d", 0, 0.342, 0.3663], ["Al", "2a", 0, 0, 0.4641]], "relaxed_in": "r²SCAN", "starting_structure": "a calculated one from the Alexandria database"}, "ground_state": {"method": "r²SCAN", "program": "dft", "energy_above_hull_meV_per_atom": 47, "magnetic_order": "none"}, "notes_on_the_results": {"notes": ["The parameters are for atoms at rest. Velocities are for the γ ray of 77.3 keV. The splitting has the sign of eQVzz, for the ground level's tabulated quadrupole moment Q of +547 mb (Stone, IAEA, INDC(NDS)-0833, 2021).", "At Au the isomer shift comes out as +6.55 to +6.58 mm/s.", "By Löwdin's projections in the DFT code, Au's d orbitals hold 9.51 electrons, and dxy + dx²−y² − (dxz + dyz)/2 − dz² is +0.01, with z along the axis of Vzz. These counts move charge from anions to cations, so they compare only between sites with like neighbours, and to about 0.03 electron. A positive imbalance makes Vzz more positive, but uneven p orbitals, which aren't counted, often outweigh it.", "The isomer shift is against a source in Pt, from the density at the nucleus by a straight line that is fitted to the measured shifts of 12 sites. It misses those by nearly a fifth of their range, so the shift isn't given as a value.", "The remaining notes are on the crystal's structure and ground state.", "The crystal's relaxation began in space group Cm with 11 atoms in the primitive cell, and ended within 0.03 Å of the higher symmetry of space group Imm2."]}, "run_times": {"this_property": ["r²SCAN single point with electric field gradients (11 atoms, 576 k-points): 65 s on 16 vCPUs (Intel Xeon).", "r²SCAN single point with electric field gradients on a coarser k-mesh as a check (11 atoms, 243 k-points): 2.1 min on 4 vCPUs (Intel Xeon).", "r²SCAN single point (11 atoms, 243 k-points): 30 s on 16 vCPUs (AMD EPYC).", "Together these used 34 vCPU-minutes."]}}